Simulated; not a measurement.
{"material": "amorphous SiO₂/largely crystalline HfO₂ with an oxide layer of 75% Zr and 25% P", "family": "dipole layers between amorphous silica and largely crystalline hafnia", "design": {"dopant": "P", "codopant": "Zr", "share": 75}, "added_cations_1e14_per_cm2": {"P": 1.81, "Zr": 5.44}, "method": "Learned potentials made this structure. NEP89 quenched the two films, and PET-MAD relaxed them, and then, with every mass set to 25 u, melted the middle of the stack at 5000 K, held it at 3200 K for 4.5 ps, cooled it to 1400 K in 9 ps and then to 100 K, and relaxed it. r²SCAN at 500 eV (PAW, Γ point, dipole correction) then relaxed it for up to 12 steps, towards 0.12 eV/Å. Atoms tagged 0 stayed where the potentials put them, and those tagged 2 moved as one body. The undoped stacks' and crystalline oxides' values were calculated beforehand in the DFT code, with the same PAW files. A threshold shift is the vacuum step of a blank, which is the same stack with a layer of HfO₂, less this stack's. In trials with P alone, no chain of bonds joined the silica to the hafnia in 3 of 16 cells. The shift of such a cell is that of two separate faces with the oxide between them, and not of a bonded gate stack.", "check_against_measurements": "This method missed its check: for six elements, differences between mean shifts were 0.32 V off, where 0.25 was allowed and predicting no change gives 0.44. That supports a large change's direction, and not its size. The other quantities are unchecked. No measured shift was compared for P. No measured shift was compared for Zr.", "limits": "There is no silicon channel, gate metal or fixed charge, and the layer was put at the interface by hand. The potentials have no explicit long-range electrostatics. PET-MAD's energies favour large dipoles more than r²SCAN's do, so it probably exaggerates differences between layers. The slab's free faces can set its gap. The melt's height is fixed by an assumed volume for each oxide, which the added thickness mostly repeats.", "note": "This is one small glass. Its step scatters from glass to glass by 0.6 to 1.2 V, depending on the layer, so only the mean of many is a prediction. A state's shares are as the DFT code divides it among the atoms, and another division would give other shares.", "zero_of_the_shifts": "The blank only adds HfO₂ to HfO₂, which should shift nothing, yet its vacuum step lies 0.26 ± 0.05 V from that of the stack with no layer, for an unknown cause. So the zero of these shifts is unsure by about that much, and those from the blank were mostly more negative than the measured ones. This layer's mean shift is negative from the blank and positive from the stack with no layer, so the calculation doesn't show which way it moves a threshold.", "threshold_shift_of_all_cells_V": {"mean": -0.114, "standard_error": 0.075, "cells": 125, "mean_from_the_stack_with_no_layer": 0.138}, "r2SCAN": {"vacuum_step_hafnia_less_silica_eV": -2.357, "slab_gap_eV": 3.425, "highest_filled_state_shares": {"O": 0.96, "Si": 0.01, "Hf": 0.01, "P": 0.0, "Zr": 0.01}, "lowest_empty_state_shares": {"O": 0.41, "Si": 0.0, "Hf": 0.43, "P": 0.0, "Zr": 0.17}, "threshold_shift_V": 0.461, "largest_force_left_eV_per_angstrom": 0.101, "dopants": {"P": {"effective_coordination_number": 3.9, "oxygen_bond_angstrom": 1.529, "share_of_its_oxygens_on_Si": 0.25, "share_of_its_oxygens_on_Hf": 0.5}, "Zr": {"effective_coordination_number": 4.72, "oxygen_bond_angstrom": 2.055, "share_of_its_oxygens_on_Si": 0.25, "share_of_its_oxygens_on_Hf": 0.58}}, "Si_O_Si_bridges": 43, "oxygens_on_one_Si": 10, "O_O_bonds": 0}, "structure_from_the_learned_potentials": {"cell_angstrom": [10.5, 10.5, 29.0], "elements": "O O O O Si Si O Si Si Si Si O O Si O O O O Si O O O Si O O O Si Si O Si Si Si Si O O O O Si O O O Si O Si O O O O Si O O O O O O Si Si O Si O O O O O Si O O O O Si O O Hf O O O O O O O O O O O O O O Hf O Hf O Hf O O Hf O O O O O Hf Hf O Hf O O O O O Hf O Hf Hf Hf O Hf O Hf O Hf O O O O O O Hf Hf Hf O Hf O O O Hf Hf Hf O O O O Hf Hf O O O P O P Zr Zr Zr Zr O O Zr O O O O Zr O O O O O O O O", "tags": "1110011010111111010010010010010001010111011110111000001101001110101001011121111211222112221122121211212122222221122212121212111222121121211211121111111111111111111111111", "positions_angstrom": [[1.76, 4.186, 10.937], [2.091, 8.007, 12.6], [5.087, 2.209, 13.727], [1.158, 9.436, 7.103], [10.282, 9.322, 7.909], [7.532, 4.439, 11.35], [5.819, 9.006, 15.38], [3.871, 9.848, 6.417], [1.622, 4.479, 12.525], [7.702, 5.45, 6.368], [3.485, 0.396, 9.231], [5.011, 7.148, 11.03], [1.22, 6.633, 10.312], [0.917, 7.164, 11.837], [6.315, 8.924, 12.739], [0.618, 3.35, 13.095], [6.388, 6.367, 6.169], [1.058, 10.227, 11.634], [8.786, 3.986, 8.762], [4.925, 8.612, 6.247], [10.241, 4.606, 9.177], [4.45, 1.598, 8.738], [5.206, 7.167, 6.93], [8.994, 10.458, 11.816], [5.641, 7.363, 8.495], [8.546, 9.056, 5.329], [5.609, 7.465, 12.507], [4.771, 2.083, 7.225], [7.656, 3.997, 5.634], [1.2, 5.098, 9.72], [1.164, 9.407, 5.491], [3.706, 4.853, 7.825], [9.131, 0.048, 5.732], [4.768, 5.037, 9.098], [3.899, 6.18, 6.89], [8.053, 3.488, 10.121], [9.299, 10.493, 7.362], [9.565, 3.665, 13.344], [7.493, 0.262, 14.038], [6.654, 6.478, 13.224], [9.624, 7.906, 7.448], [10.182, 9.598, 11.127], [4.375, 7.457, 13.601], [8.89, 0.668, 13.291], [3.722, 10.145, 10.675], [0.422, 7.996, 5.083], [2.171, 1.2, 9.84], [6.934, 5.695, 10.505], [5.599, 6.296, 9.756], [3.931, 3.467, 6.994], [6.352, 2.299, 7.093], [4.395, 0.877, 6.182], [0.125, 0.099, 5.026], [2.744, 9.601, 5.232], [10.044, 0.248, 14.3], [2.428, 0.498, 11.344], [9.46, 7.758, 5.813], [5.341, 4.688, 14.366], [7.792, 2.586, 6.44], [8.871, 6.288, 5.593], [8.799, 4.699, 12.348], [8.846, 2.261, 13.084], [10.104, 8.09, 11.726], [8.246, 1.367, 5.45], [6.942, 9.272, 14.211], [8.867, 2.793, 7.651], [2.844, 1.2, 12.707], [2.251, 5.004, 8.524], [7.91, 5.144, 7.974], [2.927, 8.081, 13.979], [3.472, 9.816, 8.005], [10.253, 9.493, 9.507], [5.562, 0.797, 20.139], [5.446, 2.776, 19.912], [1.414, 9.397, 23.972], [3.726, 3.067, 15.775], [2.937, 9.509, 14.804], [7.085, 8.189, 17.604], [3.005, 6.07, 20.379], [6.656, 5.899, 23.974], [6.802, 0.574, 18.579], [8.246, 2.231, 20.363], [1.728, 7.647, 22.155], [9.471, 9.402, 23.922], [9.468, 5.906, 23.929], [1.471, 4.589, 15.738], [2.801, 9.333, 20.352], [5.508, 0.649, 23.543], [4.258, 4.156, 21.962], [8.1, 5.902, 22.452], [8.053, 8.238, 14.9], [7.228, 7.686, 19.562], [4.258, 0.649, 21.957], [6.984, 4.151, 22.159], [2.117, 8.575, 16.696], [6.983, 0.65, 22.158], [5.528, 6.374, 19.315], [4.214, 5.909, 23.92], [9.14, 9.971, 17.578], [3.259, 4.02, 18.137], [5.512, 4.151, 23.546], [8.94, 0.396, 19.312], [6.982, 7.651, 22.161], [6.376, 4.504, 19.484], [1.731, 0.649, 22.155], [9.51, 0.65, 21.968], [9.47, 2.4, 23.923], [6.657, 9.401, 23.974], [1.729, 4.153, 22.149], [2.846, 9.398, 22.438], [4.215, 9.402, 23.912], [10.489, 0.588, 16.177], [1.867, 0.502, 19.505], [0.266, 0.649, 23.55], [9.51, 4.153, 21.97], [5.508, 7.65, 23.547], [2.451, 2.358, 20.356], [0.266, 4.15, 23.55], [9.296, 7.45, 18.792], [0.264, 7.648, 23.553], [5.538, 9.046, 19.743], [1.412, 5.895, 23.973], [8.065, 9.395, 20.369], [1.413, 2.402, 23.966], [4.686, 6.19, 16.282], [0.546, 5.049, 19.743], [8.024, 3.645, 16.558], [2.849, 5.9, 22.441], [8.098, 9.401, 22.451], [4.216, 2.401, 23.911], [9.668, 3.585, 19.66], [6.657, 2.4, 23.97], [0.213, 9.7, 19.893], [9.57, 4.296, 14.931], [8.1, 2.4, 22.449], [3.911, 7.76, 19.557], [2.847, 2.402, 22.436], [0.073, 1.806, 19.21], [1.632, 1.497, 15.526], [9.511, 7.647, 21.968], [0.26, 8.925, 16.091], [2.371, 4.29, 19.793], [9.04, 7.984, 16.679], [4.258, 7.649, 21.959], [6.411, 3.695, 12.295], [2.979, 4.638, 13.321], [0.063, 4.936, 16.061], [7.741, 5.758, 16.313], [5.98, 3.404, 13.784], [4.484, 2.503, 17.533], [0.365, 7.714, 19.907], [5.612, 9.733, 17.326], [6.312, 6.561, 15.265], [0.727, 5.846, 12.739], [3.997, 8.59, 17.662], [3.426, 5.024, 15.264], [1.695, 10.439, 17.629], [6.093, 3.667, 17.488], [7.78, 5.859, 20.388], [10.062, 4.199, 17.294], [3.351, 1.25, 14.654], [1.802, 7.591, 18.517], [10.332, 6.424, 16.174], [4.744, 0.796, 16.34], [2.408, 7.122, 15.206], [8.114, 4.121, 18.621], [9.022, 1.926, 16.62], [4.017, 0.799, 18.901], [7.168, 3.22, 14.738]]}, "structure_after_r2SCAN": {"cell_angstrom": [10.5, 10.5, 29.0], "elements": "O O O O Si Si O Si Si Si Si O O Si O O O O Si O O O Si O O O Si Si O Si Si Si Si O O O O Si O O O Si O Si O O O O Si O O O O O O Si Si O Si O O O O O Si O O O O Si O O Hf O O O O O O O O O O O O O O Hf O Hf O Hf O O Hf O O O O O Hf Hf O Hf O O O O O Hf O Hf Hf Hf O Hf O Hf O Hf O O O O O O Hf Hf Hf O Hf O O O Hf Hf Hf O O O O Hf Hf O O O P O P Zr Zr Zr Zr O O Zr O O O O Zr O O O O O O O O", "tags": "1110011010111111010010010010010001010111011110111000001101001110101001011121111211222112221122121211212122222221122212121212111222121121211211121111111111111111111111111", "positions_angstrom": [[1.702, 4.139, 10.876], [1.966, 7.911, 12.439], [4.854, 2.082, 13.529], [1.158, 9.436, 7.103], [10.282, 9.322, 7.909], [7.394, 4.41, 11.292], [5.599, 8.86, 15.155], [3.871, 9.848, 6.417], [1.455, 4.396, 12.444], [7.702, 5.45, 6.368], [3.443, 0.413, 9.203], [4.8, 6.999, 10.939], [1.082, 6.601, 10.232], [0.751, 7.087, 11.748], [6.133, 8.773, 12.549], [0.437, 3.255, 12.957], [6.388, 6.367, 6.169], [0.9, 10.208, 11.604], [8.786, 3.986, 8.762], [4.925, 8.612, 6.247], [10.232, 4.559, 9.147], [4.45, 1.598, 8.738], [5.206, 7.167, 6.93], [8.78, 10.368, 11.625], [5.641, 7.363, 8.495], [8.546, 9.056, 5.329], [5.42, 7.317, 12.39], [4.771, 2.083, 7.225], [7.656, 3.997, 5.634], [1.167, 5.072, 9.672], [1.164, 9.407, 5.491], [3.706, 4.853, 7.825], [9.131, 0.048, 5.732], [4.797, 4.974, 9.049], [3.899, 6.18, 6.89], [7.99, 3.487, 10.085], [9.299, 10.493, 7.362], [9.385, 3.531, 13.215], [7.269, 0.133, 13.842], [6.45, 6.327, 13.112], [9.624, 7.906, 7.448], [10.052, 9.531, 11.079], [4.208, 7.306, 13.501], [8.657, 0.559, 13.097], [3.6, 10.194, 10.676], [0.422, 7.996, 5.083], [2.045, 1.16, 9.704], [6.888, 5.719, 10.477], [5.556, 6.26, 9.7], [3.931, 3.467, 6.994], [6.352, 2.299, 7.093], [4.395, 0.877, 6.182], [0.125, 0.099, 5.026], [2.744, 9.601, 5.232], [9.81, 0.105, 14.09], [2.236, 0.506, 11.229], [9.46, 7.758, 5.813], [5.141, 4.524, 14.283], [7.792, 2.586, 6.44], [8.871, 6.288, 5.593], [8.618, 4.646, 12.336], [8.658, 2.151, 12.889], [9.952, 8.034, 11.703], [8.246, 1.367, 5.45], [6.745, 9.132, 14.016], [8.867, 2.793, 7.651], [2.567, 1.297, 12.568], [2.251, 5.004, 8.524], [7.91, 5.144, 7.974], [2.751, 7.92, 13.835], [3.472, 9.816, 8.005], [10.237, 9.424, 9.492], [5.265, 0.445, 19.893], [5.13, 2.439, 19.615], [1.075, 9.045, 23.696], [3.476, 2.839, 15.61], [2.714, 9.339, 14.658], [6.768, 7.894, 17.325], [2.68, 5.739, 20.11], [6.318, 5.547, 23.699], [6.498, 0.256, 18.337], [7.926, 1.896, 20.107], [1.39, 7.295, 21.879], [9.133, 9.05, 23.646], [9.129, 5.554, 23.653], [1.251, 4.372, 15.67], [2.478, 8.989, 20.093], [5.17, 0.298, 23.267], [3.92, 3.805, 21.686], [7.762, 5.551, 22.177], [7.841, 8.092, 14.698], [6.913, 7.366, 19.277], [3.92, 0.298, 21.681], [6.645, 3.8, 21.883], [1.794, 8.317, 16.481], [6.644, 0.299, 21.883], [5.207, 6.08, 19.062], [3.876, 5.557, 23.644], [8.856, 9.706, 17.352], [3.012, 3.795, 17.929], [5.174, 3.799, 23.27], [8.652, 0.085, 19.097], [6.644, 7.299, 21.885], [6.024, 4.194, 19.213], [1.393, 0.298, 21.879], [9.172, 0.299, 21.693], [9.132, 2.049, 23.648], [6.319, 9.049, 23.699], [1.39, 3.801, 21.873], [2.508, 9.047, 22.163], [3.877, 9.05, 23.636], [10.226, 0.374, 15.976], [1.565, 0.182, 19.278], [-0.073, 0.297, 23.274], [9.171, 3.801, 21.694], [5.169, 7.298, 23.271], [2.174, 2.042, 20.085], [-0.072, 3.798, 23.274], [8.979, 7.151, 18.551], [-0.075, 7.296, 23.277], [5.222, 8.72, 19.5], [1.074, 5.544, 23.697], [7.735, 9.069, 20.106], [1.074, 2.051, 23.69], [4.451, 6.034, 16.172], [0.203, 4.78, 19.562], [7.76, 3.419, 16.35], [2.51, 5.549, 22.166], [7.76, 9.049, 22.175], [3.877, 2.05, 23.635], [9.347, 3.29, 19.414], [6.318, 2.049, 23.694], [-0.093, 9.363, 19.656], [9.374, 4.069, 14.824], [7.762, 2.049, 22.173], [3.6, 7.436, 19.269], [2.509, 2.05, 22.161], [-0.222, 1.507, 18.999], [1.374, 1.306, 15.39], [9.172, 7.296, 21.693], [-0.028, 8.713, 15.82], [2.025, 3.979, 19.531], [8.786, 7.756, 16.458], [3.919, 7.297, 21.683], [6.217, 3.637, 12.152], [2.794, 4.532, 13.268], [-0.163, 4.716, 15.955], [7.52, 5.542, 16.115], [5.754, 3.264, 13.616], [4.21, 2.219, 17.357], [0.06, 7.366, 19.66], [5.299, 9.477, 17.087], [6.07, 6.405, 15.135], [0.56, 5.761, 12.64], [3.675, 8.346, 17.426], [3.211, 4.822, 15.196], [1.368, 10.17, 17.415], [5.779, 3.442, 17.241], [7.454, 5.532, 20.119], [9.799, 3.984, 17.178], [3.082, 1.096, 14.479], [1.488, 7.268, 18.253], [10.117, 6.207, 16.03], [4.487, 0.581, 16.133], [2.185, 6.919, 15.006], [7.78, 3.788, 18.408], [8.754, 1.705, 16.437], [3.725, 0.448, 18.661], [6.957, 3.009, 14.533]]}, "run_times": ["melt and quench of 2 cells with the learned potential PET-MAD, 64 runs (169 atoms): 2,249 to 5,240 s each on 4 vCPUs (AMD EPYC, Intel Xeon).", "r²SCAN relaxation, 126 runs (169 atoms): 118 to 813 s each on 16 vCPUs (AMD EPYC, Intel Xeon).", "HSE06 single point, 3 runs (169 atoms): 500 to 731 s each on 16 vCPUs (AMD EPYC)."]}